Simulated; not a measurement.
{"formula": "Zr2CoH5", "space_group": "P4/ncc", "property": "electric field gradients and quadrupole couplings", "method": {"name": "r²SCAN", "program": "dft", "known_error": "In our tests on 74 crystals, none a known magnet or with a U, 83 quadrupole couplings lay typically 10% from the measured ones, but small ones can be far off, and in four salts with nearly degenerate d orbitals Fe's Mössbauer splittings were mostly 1.6 to 3 times too large."}, "notes": ["The gradients are for atoms at rest. Vzz is the tensor's principal value of largest size. A coupling is the size of eQVzz/h, for the isotope's tabulated quadrupole moment Q (Stone, IAEA, INDC(NDS)-0833, 2021). A site's number counts its element's sites in the structure's order.", "The gradients are those of the magnetic state, whose order, uneven filling of the orbitals or slight distortion can give a site a gradient or an asymmetry that the structure's symmetry forbids. Where it makes a site's atoms differ, the largest is given. An NQR line leaves out the hyperfine field of that order, which would split it.", "Our tests had no ²H.", "The remaining notes are on the crystal's structure and ground state.", "r²SCAN can give a metal moments that are too large, or that the real one lacks, and can choose the wrong order."], "caution": "Some of these results are doubtful; see the notes after them.", "structure": {"origin_choice": 2, "cell": {"a": 6.859, "c": 5.701}, "sites": [["Zr", "8f", 0.0885, 0.9115, 0.25], ["Co", "4c", 0.25, 0.25, 0.014], ["H", "4b", 0.75, 0.25, 0], ["H", "16g", 0.0347, 0.1641, 0.0699]], "relaxed_in": "r²SCAN", "starting_structure": "a measured one, of the deuterated compound, from the Crystallography Open Database"}, "values": {"sites": {"Zr": {"Vzz_1e21_V_per_m2": -1.28, "asymmetry": 0.59, "isotope": "91Zr", "quadrupole_coupling_size_MHz": 5.45, "highest_NQR_line_MHz": 1.54}, "Co": {"Vzz_1e21_V_per_m2": 0.09, "asymmetry": 0.0, "Vzz_axis": "along c", "isotope": "59Co", "quadrupole_coupling_size_MHz": 0.897, "highest_NQR_line_MHz": 0.192}, "H1": {"Vzz_1e21_V_per_m2": 0.12, "asymmetry": 0.0, "isotope": "2H", "quadrupole_coupling_size_MHz": 0.0082, "highest_NQR_line_MHz": 0.0061}, "H2": {"Vzz_1e21_V_per_m2": 0.25, "asymmetry": 0.86, "isotope": "2H", "quadrupole_coupling_size_MHz": 0.017, "highest_NQR_line_MHz": 0.016}}}, "ground_state": {"method": "r²SCAN", "program": "dft", "energy_above_hull_meV_per_atom": 43, "magnetic_order": "ferromagnetic"}, "notes_on_the_results": {"notes": ["At Co, a coarser mesh of k-points changes the gradient by 28%.", "By Löwdin's projections, Co's d orbitals hold 7.88 electrons, and dxy + dx²−y² − (dxz + dyz)/2 − dz² is −0.09, with z along the axis of Vzz. These counts move charge from anions to cations, so they compare only between sites with like neighbours, and to about 0.03 electron. A positive imbalance makes Vzz more positive, but uneven p orbitals, which aren't counted, often outweigh it.", "At Zr, H1 and H2, a coarser mesh of k-points may change the gradient by up to a quarter, or by 0.04 × 10²¹ V/m² where it is small.", "Where the asymmetry is near 1, Vzz's sign and axis say little."]}, "run_times": {"this_property": ["r²SCAN single point with electric field gradients, 2 runs (32 atoms, spin-polarised): 31 s (180 k-points) and 52 s (360 k-points) on 16 vCPUs (AMD EPYC).", "r²SCAN single point (32 atoms, 300 k-points, spin-polarised): 57 s on 16 vCPUs (AMD EPYC).", "Together these used 37 vCPU-minutes."]}}